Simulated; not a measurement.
{"series": "A molecule breaks one of a surface atom's bonds (the etchant: HF; the surface: amorphous SiO₂ with 4.1 Si–CH₃ per nm²; the site: 2; the bond: to *O (a back bond); the atom's end groups: (CH₃)₂; the atom's bonds to the solid: 2)", "what_changes": "the proton's relay", "about": "These values are gathered from the members' own records, and the series may have further members that aren't given here. A pair of members is compared in the methods that have both. The methods disagree on it if two put it in opposite orders, each by more than any stated margin, and it's otherwise too close to tell if one is within that margin. Signs are counted likewise. A percentage is null where the mean size is within the margin. Agreement between methods doesn't show that they're right.", "quantities": [{"quantity": "the barrier from the lowest earlier minimum on the surface to the saddle, in eV", "methods_and_checks": ["Plane-wave PAW DFT on slabs in VASP 6.6.1, with no zero-point terms. A learned potential proposed the structures, r²SCAN+rVV10 converged them, and any other method is a single point on those. Where 17 saddles from the same search were set against experiments, mostly for small molecules on silicon and metals, r²SCAN+rVV10's energy from the gas was off by 0.38 eV on average (70% of their mean size), and too low in 16. Against seven measured activation energies of eliminations from silanes, halodisilanes and germanes in the gas, r²SCAN+rVV10 with zero-point terms was off by 0.18 eV on average (8%), and missed our mark on the changes between like reactions (0.28 eV off, or about 100% of their mean size). On those molecules ωB97M-V (7%) and CCSD(T) (5%) met our marks. The highest step of one atom's removal didn't predict the measured activation energies of eight whole etches of Si and SiO₂, and missed our mark. Three of those, all by halogens or their atoms, had a stage for which no path to a stable product was found, and the other five were off by 0.8 eV on average (about 80%). These checks, and any counts of repeated searches, are from calculations in our DFT code, another code. The quickest 26 of 28 steps that were searched afresh in both codes had the same sort of outcome, though in one a search found only a part of the path. Their r²SCAN+rVV10 barriers and other energies differed by a mean 0.018 eV (under 2%), and by at most 0.05 eV but for two reaction energies (0.13 and 0.28 eV), whose searches probably found different products. The other 2 weren't compared. RPBE has no dispersion term, so can put a state that dispersion binds, as it does a large adsorbed molecule, far too high. The methods' agreement is therefore also counted without it. A value “on a cluster” is a hybrid's on the slab, corrected to the named method on a cluster that is cut from it, and so isn't independent of that hybrid's."], "members": [{"member": "HF", "note": "Its own record lists a doubt. Its layer is crowded, and the value includes that strain or its relief.", "r²SCAN+rVV10": 1.02, "CCSD(T) on a cluster": 1.2, "HSE06-D3(BJ)": 1.14, "rev-vdW-DF2": 0.98, "RPBE": 1.29, "ωB97M-V on a cluster": 1.08}, {"member": "H₂O", "note": "Its own record lists a doubt. Its layer is crowded, and the value includes that strain or its relief.", "r²SCAN+rVV10": 1.25, "CCSD(T) on a cluster": 1.54, "HSE06-D3(BJ)": 1.43, "rev-vdW-DF2": 1.23, "RPBE": 1.52, "ωB97M-V on a cluster": 1.41}, {"member": "NH₃", "note": "Its own record lists a doubt. Its layer is crowded, and the value includes that strain or its relief.", "r²SCAN+rVV10": 0.81, "CCSD(T) on a cluster": 0.98, "HSE06-D3(BJ)": 1.01, "rev-vdW-DF2": 0.83, "RPBE": 1.23, "ωB97M-V on a cluster": 0.91}, {"member": "none", "note": "Its own record lists a doubt. Its layer is crowded, and the value includes that strain or its relief.", "r²SCAN+rVV10": 1.29, "CCSD(T) on a cluster": 1.53, "HSE06-D3(BJ)": 1.44, "rev-vdW-DF2": 1.27, "RPBE": 1.49, "ωB97M-V on a cluster": 1.43}], "agreement": {"margin": 0.03, "all methods but CCSD(T) on a cluster and RPBE and ωB97M-V on a cluster": {"on_each_member's_sign": {"agree": 4, "disagree": 0}, "on_each_pair's_order": {"agree": 5, "disagree": 0, "too_close_to_tell": 1}}, "all methods": {"on_each_member's_sign": {"agree": 4, "disagree": 0}, "on_each_pair's_order": {"agree": 5, "disagree": 0, "too_close_to_tell": 1}}, "HSE06-D3(BJ) against r²SCAN+rVV10": {"on_each_member's_sign": {"agree": 4, "disagree": 0}, "on_each_pair's_order": {"agree": 5, "disagree": 0, "too_close_to_tell": 1}, "mean_difference": 0.162, "mean_absolute_difference_as_percent_of_the_mean_size": 14.9, "mean_absolute_difference_in_changes_between_members_as_percent_of_their_mean_size": 16.2}, "rev-vdW-DF2 against r²SCAN+rVV10": {"on_each_member's_sign": {"agree": 4, "disagree": 0}, "on_each_pair's_order": {"agree": 6, "disagree": 0}, "mean_difference": -0.015, "mean_absolute_difference_as_percent_of_the_mean_size": 2.3, "mean_absolute_difference_in_changes_between_members_as_percent_of_their_mean_size": 10.8}, "CCSD(T) on a cluster against r²SCAN+rVV10": {"on_each_member's_sign": {"agree": 4, "disagree": 0}, "on_each_pair's_order": {"agree": 5, "disagree": 0, "too_close_to_tell": 1}, "mean_difference": 0.22, "mean_absolute_difference_as_percent_of_the_mean_size": 20.1, "mean_absolute_difference_in_changes_between_members_as_percent_of_their_mean_size": 25.1}, "RPBE against r²SCAN+rVV10": {"on_each_member's_sign": {"agree": 4, "disagree": 0}, "on_each_pair's_order": {"agree": 5, "disagree": 0, "too_close_to_tell": 1}, "mean_difference": 0.29, "mean_absolute_difference_as_percent_of_the_mean_size": 26.5, "mean_absolute_difference_in_changes_between_members_as_percent_of_their_mean_size": 39.5}, "ωB97M-V on a cluster against r²SCAN+rVV10": {"on_each_member's_sign": {"agree": 4, "disagree": 0}, "on_each_pair's_order": {"agree": 5, "disagree": 0, "too_close_to_tell": 1}, "mean_difference": 0.115, "mean_absolute_difference_as_percent_of_the_mean_size": 10.5, "mean_absolute_difference_in_changes_between_members_as_percent_of_their_mean_size": 20.4}}}, {"quantity": "the largest rise on the whole way from the reactants to the products, any desorption included, in eV", "methods_and_checks": ["Plane-wave PAW DFT on slabs in VASP 6.6.1, with no zero-point terms. A learned potential proposed the structures, r²SCAN+rVV10 converged them, and any other method is a single point on those. Where 17 saddles from the same search were set against experiments, mostly for small molecules on silicon and metals, r²SCAN+rVV10's energy from the gas was off by 0.38 eV on average (70% of their mean size), and too low in 16. Against seven measured activation energies of eliminations from silanes, halodisilanes and germanes in the gas, r²SCAN+rVV10 with zero-point terms was off by 0.18 eV on average (8%), and missed our mark on the changes between like reactions (0.28 eV off, or about 100% of their mean size). On those molecules ωB97M-V (7%) and CCSD(T) (5%) met our marks. The highest step of one atom's removal didn't predict the measured activation energies of eight whole etches of Si and SiO₂, and missed our mark. Three of those, all by halogens or their atoms, had a stage for which no path to a stable product was found, and the other five were off by 0.8 eV on average (about 80%). These checks, and any counts of repeated searches, are from calculations in our DFT code, another code. The quickest 26 of 28 steps that were searched afresh in both codes had the same sort of outcome, though in one a search found only a part of the path. Their r²SCAN+rVV10 barriers and other energies differed by a mean 0.018 eV (under 2%), and by at most 0.05 eV but for two reaction energies (0.13 and 0.28 eV), whose searches probably found different products. The other 2 weren't compared. RPBE has no dispersion term, so can put a state that dispersion binds, as it does a large adsorbed molecule, far too high. The methods' agreement is therefore also counted without it. A value “on a cluster” is a hybrid's on the slab, corrected to the named method on a cluster that is cut from it, and so isn't independent of that hybrid's."], "members": [{"member": "HF", "note": "Its own record lists a doubt. Its layer is crowded, and the value includes that strain or its relief.", "r²SCAN+rVV10": 1.02, "CCSD(T) on a cluster": 1.2, "HSE06-D3(BJ)": 1.14, "rev-vdW-DF2": 0.98, "RPBE": 1.29, "ωB97M-V on a cluster": 1.08}, {"member": "H₂O", "note": "Its own record lists a doubt. Its layer is crowded, and the value includes that strain or its relief.", "r²SCAN+rVV10": 1.25, "CCSD(T) on a cluster": 1.54, "HSE06-D3(BJ)": 1.43, "rev-vdW-DF2": 1.23, "RPBE": 1.52, "ωB97M-V on a cluster": 1.41}, {"member": "NH₃", "note": "Its own record lists a doubt. Its layer is crowded, and the value includes that strain or its relief.", "r²SCAN+rVV10": 0.81, "CCSD(T) on a cluster": 0.98, "HSE06-D3(BJ)": 1.01, "rev-vdW-DF2": 0.83, "RPBE": 1.23, "ωB97M-V on a cluster": 0.91}, {"member": "none", "note": "Its own record lists a doubt. Its layer is crowded, and the value includes that strain or its relief.", "r²SCAN+rVV10": 1.29, "CCSD(T) on a cluster": 1.53, "HSE06-D3(BJ)": 1.44, "rev-vdW-DF2": 1.27, "RPBE": 1.49, "ωB97M-V on a cluster": 1.43}], "agreement": {"margin": 0.03, "all methods but CCSD(T) on a cluster and RPBE and ωB97M-V on a cluster": {"on_each_member's_sign": {"agree": 4, "disagree": 0}, "on_each_pair's_order": {"agree": 5, "disagree": 0, "too_close_to_tell": 1}}, "all methods": {"on_each_member's_sign": {"agree": 4, "disagree": 0}, "on_each_pair's_order": {"agree": 5, "disagree": 0, "too_close_to_tell": 1}}, "HSE06-D3(BJ) against r²SCAN+rVV10": {"on_each_member's_sign": {"agree": 4, "disagree": 0}, "on_each_pair's_order": {"agree": 5, "disagree": 0, "too_close_to_tell": 1}, "mean_difference": 0.162, "mean_absolute_difference_as_percent_of_the_mean_size": 14.9, "mean_absolute_difference_in_changes_between_members_as_percent_of_their_mean_size": 16.2}, "rev-vdW-DF2 against r²SCAN+rVV10": {"on_each_member's_sign": {"agree": 4, "disagree": 0}, "on_each_pair's_order": {"agree": 6, "disagree": 0}, "mean_difference": -0.015, "mean_absolute_difference_as_percent_of_the_mean_size": 2.3, "mean_absolute_difference_in_changes_between_members_as_percent_of_their_mean_size": 10.8}, "CCSD(T) on a cluster against r²SCAN+rVV10": {"on_each_member's_sign": {"agree": 4, "disagree": 0}, "on_each_pair's_order": {"agree": 5, "disagree": 0, "too_close_to_tell": 1}, "mean_difference": 0.22, "mean_absolute_difference_as_percent_of_the_mean_size": 20.1, "mean_absolute_difference_in_changes_between_members_as_percent_of_their_mean_size": 25.1}, "RPBE against r²SCAN+rVV10": {"on_each_member's_sign": {"agree": 4, "disagree": 0}, "on_each_pair's_order": {"agree": 5, "disagree": 0, "too_close_to_tell": 1}, "mean_difference": 0.29, "mean_absolute_difference_as_percent_of_the_mean_size": 26.5, "mean_absolute_difference_in_changes_between_members_as_percent_of_their_mean_size": 39.5}, "ωB97M-V on a cluster against r²SCAN+rVV10": {"on_each_member's_sign": {"agree": 4, "disagree": 0}, "on_each_pair's_order": {"agree": 5, "disagree": 0, "too_close_to_tell": 1}, "mean_difference": 0.115, "mean_absolute_difference_as_percent_of_the_mean_size": 10.5, "mean_absolute_difference_in_changes_between_members_as_percent_of_their_mean_size": 20.4}}}, {"quantity": "the saddle's energy from the gas, in eV", "methods_and_checks": ["Plane-wave PAW DFT on slabs in VASP 6.6.1, with no zero-point terms. A learned potential proposed the structures, r²SCAN+rVV10 converged them, and any other method is a single point on those. Where 17 saddles from the same search were set against experiments, mostly for small molecules on silicon and metals, r²SCAN+rVV10's energy from the gas was off by 0.38 eV on average (70% of their mean size), and too low in 16. Against seven measured activation energies of eliminations from silanes, halodisilanes and germanes in the gas, r²SCAN+rVV10 with zero-point terms was off by 0.18 eV on average (8%), and missed our mark on the changes between like reactions (0.28 eV off, or about 100% of their mean size). On those molecules ωB97M-V (7%) and CCSD(T) (5%) met our marks. The highest step of one atom's removal didn't predict the measured activation energies of eight whole etches of Si and SiO₂, and missed our mark. Three of those, all by halogens or their atoms, had a stage for which no path to a stable product was found, and the other five were off by 0.8 eV on average (about 80%). These checks, and any counts of repeated searches, are from calculations in our DFT code, another code. The quickest 26 of 28 steps that were searched afresh in both codes had the same sort of outcome, though in one a search found only a part of the path. Their r²SCAN+rVV10 barriers and other energies differed by a mean 0.018 eV (under 2%), and by at most 0.05 eV but for two reaction energies (0.13 and 0.28 eV), whose searches probably found different products. The other 2 weren't compared. RPBE has no dispersion term, so can put a state that dispersion binds, as it does a large adsorbed molecule, far too high. The methods' agreement is therefore also counted without it. A value “on a cluster” is a hybrid's on the slab, corrected to the named method on a cluster that is cut from it, and so isn't independent of that hybrid's."], "members": [{"member": "HF", "note": "Its own record lists a doubt. Its layer is crowded, and the value includes that strain or its relief.", "r²SCAN+rVV10": 0.06, "CCSD(T) on a cluster": 0.45, "HSE06-D3(BJ)": 0.3, "rev-vdW-DF2": 0.11, "RPBE": 0.88, "ωB97M-V on a cluster": 0.25}, {"member": "H₂O", "note": "Its own record lists a doubt. Its layer is crowded, and the value includes that strain or its relief.", "r²SCAN+rVV10": 0.12, "CCSD(T) on a cluster": 0.55, "HSE06-D3(BJ)": 0.36, "rev-vdW-DF2": 0.16, "RPBE": 1.09, "ωB97M-V on a cluster": 0.37}, {"member": "NH₃", "note": "Its own record lists a doubt. Its layer is crowded, and the value includes that strain or its relief.", "r²SCAN+rVV10": -0.41, "CCSD(T) on a cluster": -0.1, "HSE06-D3(BJ)": -0.2, "rev-vdW-DF2": -0.37, "RPBE": 0.72, "ωB97M-V on a cluster": -0.21}, {"member": "none", "note": "Its own record lists a doubt. Its layer is crowded, and the value includes that strain or its relief.", "r²SCAN+rVV10": 0.85, "CCSD(T) on a cluster": 1.16, "HSE06-D3(BJ)": 1.04, "rev-vdW-DF2": 0.86, "RPBE": 1.31, "ωB97M-V on a cluster": 1.04}], "agreement": {"margin": 0.03, "all methods but CCSD(T) on a cluster and RPBE and ωB97M-V on a cluster": {"on_each_member's_sign": {"agree": 4, "disagree": 0}, "on_each_pair's_order": {"agree": 6, "disagree": 0}}, "all methods": {"on_each_member's_sign": {"agree": 3, "disagree": 1}, "on_each_pair's_order": {"agree": 6, "disagree": 0}}, "HSE06-D3(BJ) against r²SCAN+rVV10": {"on_each_member's_sign": {"agree": 4, "disagree": 0}, "on_each_pair's_order": {"agree": 6, "disagree": 0}, "mean_difference": 0.22, "mean_absolute_difference_as_percent_of_the_mean_size": 61.1, "mean_absolute_difference_in_changes_between_members_as_percent_of_their_mean_size": 4.7}, "rev-vdW-DF2 against r²SCAN+rVV10": {"on_each_member's_sign": {"agree": 4, "disagree": 0}, "on_each_pair's_order": {"agree": 6, "disagree": 0}, "mean_difference": 0.035, "mean_absolute_difference_as_percent_of_the_mean_size": 9.7, "mean_absolute_difference_in_changes_between_members_as_percent_of_their_mean_size": 3.1}, "CCSD(T) on a cluster against r²SCAN+rVV10": {"on_each_member's_sign": {"agree": 4, "disagree": 0}, "on_each_pair's_order": {"agree": 6, "disagree": 0}, "mean_difference": 0.36, "mean_absolute_difference_as_percent_of_the_mean_size": 100.0, "mean_absolute_difference_in_changes_between_members_as_percent_of_their_mean_size": 11.5}, "RPBE against r²SCAN+rVV10": {"on_each_member's_sign": {"agree": 3, "disagree": 1}, "on_each_pair's_order": {"agree": 6, "disagree": 0}, "mean_difference": 0.845, "mean_absolute_difference_as_percent_of_the_mean_size": 234.7, "mean_absolute_difference_in_changes_between_members_as_percent_of_their_mean_size": 56.2}, "ωB97M-V on a cluster against r²SCAN+rVV10": {"on_each_member's_sign": {"agree": 4, "disagree": 0}, "on_each_pair's_order": {"agree": 6, "disagree": 0}, "mean_difference": 0.208, "mean_absolute_difference_as_percent_of_the_mean_size": 57.6, "mean_absolute_difference_in_changes_between_members_as_percent_of_their_mean_size": 4.9}}}, {"quantity": "the adsorption energy, in eV", "methods_and_checks": ["Plane-wave PAW DFT on slabs in VASP 6.6.1, with no zero-point terms. A learned potential proposed the structures, r²SCAN+rVV10 converged them, and any other method is a single point on those. Where 17 saddles from the same search were set against experiments, mostly for small molecules on silicon and metals, r²SCAN+rVV10's energy from the gas was off by 0.38 eV on average (70% of their mean size), and too low in 16. Against seven measured activation energies of eliminations from silanes, halodisilanes and germanes in the gas, r²SCAN+rVV10 with zero-point terms was off by 0.18 eV on average (8%), and missed our mark on the changes between like reactions (0.28 eV off, or about 100% of their mean size). On those molecules ωB97M-V (7%) and CCSD(T) (5%) met our marks. The highest step of one atom's removal didn't predict the measured activation energies of eight whole etches of Si and SiO₂, and missed our mark. Three of those, all by halogens or their atoms, had a stage for which no path to a stable product was found, and the other five were off by 0.8 eV on average (about 80%). These checks, and any counts of repeated searches, are from calculations in our DFT code, another code. The quickest 26 of 28 steps that were searched afresh in both codes had the same sort of outcome, though in one a search found only a part of the path. Their r²SCAN+rVV10 barriers and other energies differed by a mean 0.018 eV (under 2%), and by at most 0.05 eV but for two reaction energies (0.13 and 0.28 eV), whose searches probably found different products. The other 2 weren't compared. RPBE has no dispersion term, so can put a state that dispersion binds, as it does a large adsorbed molecule, far too high. The methods' agreement is therefore also counted without it. A value “on a cluster” is a hybrid's on the slab, corrected to the named method on a cluster that is cut from it, and so isn't independent of that hybrid's."], "members": [{"member": "HF", "note": "Its own record lists a doubt. Its layer is crowded, and the value includes that strain or its relief.", "r²SCAN+rVV10": -0.96, "CCSD(T) on a cluster": -0.76, "HSE06-D3(BJ)": -0.84, "rev-vdW-DF2": -0.88, "RPBE": -0.41, "ωB97M-V on a cluster": -0.83}, {"member": "H₂O", "note": "Its own record lists a doubt. Its layer is crowded, and the value includes that strain or its relief.", "r²SCAN+rVV10": -1.13, "CCSD(T) on a cluster": -0.99, "HSE06-D3(BJ)": -1.06, "rev-vdW-DF2": -1.07, "RPBE": -0.43, "ωB97M-V on a cluster": -1.03}, {"member": "NH₃", "note": "Its own record lists a doubt. Its layer is crowded, and the value includes that strain or its relief.", "r²SCAN+rVV10": -1.23, "CCSD(T) on a cluster": -1.08, "HSE06-D3(BJ)": -1.21, "rev-vdW-DF2": -1.2, "RPBE": -0.51, "ωB97M-V on a cluster": -1.13}, {"member": "none", "note": "Its own record lists a doubt. Its layer is crowded, and the value includes that strain or its relief.", "r²SCAN+rVV10": -0.44, "CCSD(T) on a cluster": -0.37, "HSE06-D3(BJ)": -0.4, "rev-vdW-DF2": -0.42, "RPBE": -0.18, "ωB97M-V on a cluster": -0.39}], "agreement": {"margin": 0.03, "all methods but CCSD(T) on a cluster and RPBE and ωB97M-V on a cluster": {"on_each_member's_sign": {"agree": 4, "disagree": 0}, "on_each_pair's_order": {"agree": 6, "disagree": 0}}, "all methods": {"on_each_member's_sign": {"agree": 4, "disagree": 0}, "on_each_pair's_order": {"agree": 5, "disagree": 0, "too_close_to_tell": 1}}, "HSE06-D3(BJ) against r²SCAN+rVV10": {"on_each_member's_sign": {"agree": 4, "disagree": 0}, "on_each_pair's_order": {"agree": 6, "disagree": 0}, "mean_difference": 0.0625, "mean_absolute_difference_as_percent_of_the_mean_size": 6.6, "mean_absolute_difference_in_changes_between_members_as_percent_of_their_mean_size": 13.0}, "rev-vdW-DF2 against r²SCAN+rVV10": {"on_each_member's_sign": {"agree": 4, "disagree": 0}, "on_each_pair's_order": {"agree": 6, "disagree": 0}, "mean_difference": 0.0475, "mean_absolute_difference_as_percent_of_the_mean_size": 5.1, "mean_absolute_difference_in_changes_between_members_as_percent_of_their_mean_size": 8.3}, "CCSD(T) on a cluster against r²SCAN+rVV10": {"on_each_member's_sign": {"agree": 4, "disagree": 0}, "on_each_pair's_order": {"agree": 6, "disagree": 0}, "mean_difference": 0.14, "mean_absolute_difference_as_percent_of_the_mean_size": 14.9, "mean_absolute_difference_in_changes_between_members_as_percent_of_their_mean_size": 15.7}, "RPBE against r²SCAN+rVV10": {"on_each_member's_sign": {"agree": 4, "disagree": 0}, "on_each_pair's_order": {"agree": 5, "disagree": 0, "too_close_to_tell": 1}, "mean_difference": 0.557, "mean_absolute_difference_as_percent_of_the_mean_size": 59.3, "mean_absolute_difference_in_changes_between_members_as_percent_of_their_mean_size": 60.2}, "ωB97M-V on a cluster against r²SCAN+rVV10": {"on_each_member's_sign": {"agree": 4, "disagree": 0}, "on_each_pair's_order": {"agree": 6, "disagree": 0}, "mean_difference": 0.095, "mean_absolute_difference_as_percent_of_the_mean_size": 10.1, "mean_absolute_difference_in_changes_between_members_as_percent_of_their_mean_size": 9.4}}}, {"quantity": "the reaction energy, in eV", "methods_and_checks": ["Plane-wave PAW DFT on slabs in VASP 6.6.1, with no zero-point terms. A learned potential proposed the structures, r²SCAN+rVV10 converged them, and any other method is a single point on those. Where 17 saddles from the same search were set against experiments, mostly for small molecules on silicon and metals, r²SCAN+rVV10's energy from the gas was off by 0.38 eV on average (70% of their mean size), and too low in 16. Against seven measured activation energies of eliminations from silanes, halodisilanes and germanes in the gas, r²SCAN+rVV10 with zero-point terms was off by 0.18 eV on average (8%), and missed our mark on the changes between like reactions (0.28 eV off, or about 100% of their mean size). On those molecules ωB97M-V (7%) and CCSD(T) (5%) met our marks. The highest step of one atom's removal didn't predict the measured activation energies of eight whole etches of Si and SiO₂, and missed our mark. Three of those, all by halogens or their atoms, had a stage for which no path to a stable product was found, and the other five were off by 0.8 eV on average (about 80%). These checks, and any counts of repeated searches, are from calculations in our DFT code, another code. The quickest 26 of 28 steps that were searched afresh in both codes had the same sort of outcome, though in one a search found only a part of the path. Their r²SCAN+rVV10 barriers and other energies differed by a mean 0.018 eV (under 2%), and by at most 0.05 eV but for two reaction energies (0.13 and 0.28 eV), whose searches probably found different products. The other 2 weren't compared. RPBE has no dispersion term, so can put a state that dispersion binds, as it does a large adsorbed molecule, far too high. The methods' agreement is therefore also counted without it. A value “on a cluster” is a hybrid's on the slab, corrected to the named method on a cluster that is cut from it, and so isn't independent of that hybrid's. A relay comes back unchanged, so it can't change this energy. Any differences here only show which forms of the surface and the product each case's search found."], "members": [{"member": "HF", "note": "Its own record lists a doubt. Its layer is crowded, and the value includes that strain or its relief. It's to the lowest product found, which is at another bond or site than the path. The path's own is -0.71 eV in r²SCAN+rVV10.", "r²SCAN+rVV10": -1.26, "HSE06-D3(BJ)": -1.21, "rev-vdW-DF2": -1.27, "RPBE": -1.55}, {"member": "H₂O", "note": "Its own record lists a doubt. Its layer is crowded, and the value includes that strain or its relief. It's to the lowest product found, which is at another bond or site than the path. The path's own is -0.70 eV in r²SCAN+rVV10.", "r²SCAN+rVV10": -1.26, "HSE06-D3(BJ)": -1.21, "rev-vdW-DF2": -1.27, "RPBE": -1.58}, {"member": "NH₃", "note": "Its own record lists a doubt. Its layer is crowded, and the value includes that strain or its relief. It's to the lowest product found. The path's own is -0.49 eV in r²SCAN+rVV10.", "r²SCAN+rVV10": -1.26, "HSE06-D3(BJ)": -1.21, "rev-vdW-DF2": -1.27, "RPBE": -1.57}, {"member": "none", "note": "Its own record lists a doubt. Its layer is crowded, and the value includes that strain or its relief. It's to the lowest product found, which is at another bond or site than the path. The path's own is -0.34 eV in r²SCAN+rVV10.", "r²SCAN+rVV10": -1.26, "HSE06-D3(BJ)": -1.21, "rev-vdW-DF2": -1.27, "RPBE": -1.55}], "agreement": {"margin": 0.03, "all methods but RPBE": {"on_each_member's_sign": {"agree": 4, "disagree": 0}, "on_each_pair's_order": {"agree": 0, "disagree": 0, "too_close_to_tell": 6}}, "all methods": {"on_each_member's_sign": {"agree": 4, "disagree": 0}, "on_each_pair's_order": {"agree": 0, "disagree": 0, "too_close_to_tell": 6}}, "HSE06-D3(BJ) against r²SCAN+rVV10": {"on_each_member's_sign": {"agree": 4, "disagree": 0}, "on_each_pair's_order": {"agree": 0, "disagree": 0, "too_close_to_tell": 6}, "mean_difference": 0.05, "mean_absolute_difference_as_percent_of_the_mean_size": 4.0, "mean_absolute_difference_in_changes_between_members_as_percent_of_their_mean_size": null}, "rev-vdW-DF2 against r²SCAN+rVV10": {"on_each_member's_sign": {"agree": 4, "disagree": 0}, "on_each_pair's_order": {"agree": 0, "disagree": 0, "too_close_to_tell": 6}, "mean_difference": -0.01, "mean_absolute_difference_as_percent_of_the_mean_size": 0.8, "mean_absolute_difference_in_changes_between_members_as_percent_of_their_mean_size": null}, "RPBE against r²SCAN+rVV10": {"on_each_member's_sign": {"agree": 4, "disagree": 0}, "on_each_pair's_order": {"agree": 0, "disagree": 0, "too_close_to_tell": 6}, "mean_difference": -0.303, "mean_absolute_difference_as_percent_of_the_mean_size": 24.0, "mean_absolute_difference_in_changes_between_members_as_percent_of_their_mean_size": null}}}]}